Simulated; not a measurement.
{"formula": "Sr8PtN4", "space_group": "R-3m", "property": "Bader charges", "method": {"name": "r²SCAN+rVV10, with Bader's analysis of the density", "program": "our DFT code", "known_error": "In our tests on over 100 crystals, our DFT code's and VASP's mean charges of an element differed by 0.01 e in the median, and by about 0.3 e at most, in perchlorates, where our DFT code's match a calculation with all the electrons."}, "notes": ["Sites are numbered by element in the order of the structure's list, and are given only where an element's atoms differ by 0.05 e or more.", "A Bader charge is not an oxidation state: in a salt it's usually smaller, and in an alloy it also counts how the atoms share the space.", "Our own script averages the atoms' charges, and gives any maximum of the density on a bond between two like atoms of a non-metal or metalloid to those atoms.", "Electrons between the atoms, as in an electride, count as an atom's unless the density has a maximum there.", "The values leave out spin–orbit coupling."], "caution": "The crystal's structure or ground state is in some doubt; see the notes after the results.", "values": {"mean_charges_e": {"Sr": 1.22, "Pt": -1.91, "N": -1.97}, "charges_of_unlike_sites_e": {"Sr1": 0.99, "Sr2": 1.3, "N1": -2.01, "N2": -1.95}, "mean_basin_volumes_Å3": {"Sr": 26.6, "Pt": 54.7, "N": 22.0}}, "structure": {"cell": {"a": 7.644, "c": 21.09}, "sites": [["Sr", "6c", 0, 0, 0.229], ["Sr", "18h", 0.1645, 0.8355, 0.1014], ["Pt", "3a", 0, 0, 0], ["N", "3b", 0, 0, 0.5], ["N", "9d", 0.5, 0, 0.5]], "relaxed_in": "r²SCAN+rVV10", "starting_structure": "a calculated one from the Alexandria database"}, "ground_state": {"method": "r²SCAN+rVV10", "program": "our DFT code", "energy_above_hull_meV_per_atom": 19, "magnetic_order": "none"}, "notes_on_the_results": {"notes": ["The remaining notes are on the crystal's structure and ground state.", "The ground state's bands, in r²SCAN+rVV10, touch or overlap only slightly, and that functional can close a real gap."]}, "run_times": {"this_property": ["Our DFT code, r²SCAN+rVV10 single point with Bader charges (13 atoms, 320 k-points): 15 s on 16 vCPUs (AMD EPYC)."]}}